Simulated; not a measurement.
{"material": "Fm-3m TaC(100) on P6₃/mmc Ti₃Al(10-10)", "family": "joints between two conductors", "design": {"substrate": "Ti3Al", "film": "TaC", "fit": 1}, "method": "One abrupt interface between two stoichiometric slabs in vacuum, at 0 K, with the film strained to the substrate. Indices are on the axes of each space group's standard setting. Each crystal was relaxed beforehand in r²SCAN+rVV10 in VASP. The learned potential PET-MAD ranked its faces and endings, and with D3 chose the arrangement, and but for magnetic metals and some other magnets set the film's thinning and inner displacements and each slab's far face, which DFT holds as they are. r²SCAN+rVV10 in our DFT code (PAW, 480 eV, dipole correction) relaxed up to 6 Å on each side of the interface, and the same atoms of each slab alone, for up to three pairs of endings. The values are those of the pair with the highest work of separation less the cost of its two cuts, which is the potential's less what the bare slabs gain in DFT.", "check_against_measurements": {"summary": "The works were compared with published values for 30 pairs. The 6 pairs of solid elements, whose values rest on estimated surface energies, were 0.27 J/m² off (root mean square), but the 24 of a metal on a carbide, nitride or boride, mostly measured as liquid drops and then raised by 28% (the median by which the solid metals' calculated surface energies exceed their liquids' measured surface tensions), were 1.3 J/m² too high on average, and their differences hardly beat predicting none (1.15 against 1.26 J/m²). The work functions of 41 faces, nearly all of elements, were 0.31 eV off, and 0.11 eV too low on average. Works between other compounds, and the distance, are unchecked. About a fifth of the library was added after this comparison: most of its magnets, ordered alloys and semimetals, every crystal of over 24 atoms, and those with Pr, Nd or a noble gas.", "properties": {"work of separation": {"bar": "missed, with an error in a change of 1.18 J/m², against a bar of 0.45 and 1.44 for predicting no change", "least_change_taken_as_resolved": "1.45 J/m²"}, "contact potential": {"bar": "missed, with an error in a change of 0.41 eV, against a bar of 0.30 and 0.82 for predicting no change", "least_change_taken_as_resolved": "0.45 eV"}}}, "warnings": ["Nothing tests how far the two crystals would react in time, or whether this interface could be grown. Other faces, endings or oxygen contents can give very different values."], "substrate": {"formula": "Ti3Al", "space_group": "P6_3/mmc", "lattice_lengths_A": [5.74, 5.74, 4.624], "face": "(10-10)", "cells_in_the_ending": 1, "outer_planes_before_relaxing": "Ti₂, TiAl at 0.8 Å, TiAl at 2.5 Å", "on_the_relaxed_bare_face": "each element's outermost atom lies at a depth of 0.0 Å for Ti and 0.6 Å for Al", "bare_work_function_eV": 3.57}, "film": {"formula": "TaC", "space_group": "Fm-3m", "lattice_lengths_A": [4.455, 4.455, 4.455], "face": "(100)", "cells_in_the_ending": 1, "outer_planes_before_relaxing": "TaC, TaC at 2.2 Å", "on_the_relaxed_bare_face": "each element's outermost atom lies at a depth of 0.0 Å for C and 0.2 Å for Ta", "note": "The lattice lengths are the unstrained crystal's, and the bare levels the strained film's.", "bare_work_function_eV": 3.66}, "fit": "8 cells of TaC(100) on 3 of Ti₃Al(10-10), with [01-3] along [1-213], in 79.6 Å² and 168 atoms; the film is strained by +4.7% and −4.2% in the plane and +0.2% along its normal", "values": {"work_of_separation_J_per_m2": 3.4, "shortest_distance_across_A": 2.06, "contact_potential_eV": 0.1}, "standard_errors": {}, "definitions": {"work_of_separation_J_per_m2": "The energy to part the interface into two relaxed slabs, with the film still strained.", "shortest_distance_across_A": "The shortest distance between an atom of the substrate and one of the film.", "contact_potential_eV": "The film's work function less the substrate's, on the bare faces that join."}, "search": ["the learned potential PET-MAD, with D3's dispersion, relaxed 32 placings of 2 pairs of endings, and has a work of separation of 3.71 J/m² for this one", "Ti₃Al ends, before relaxing and in one cell of its face, in Ti₂, TiAl at 0.8 Å, TiAl at 2.5 Å", "TaC ends, before relaxing and in one cell of its face, in TaC, TaC at 2.2 Å"], "other_endings": ["in the same DFT with Ti₃Al ending in TiAl, Ti₂ at 0.8 Å, Ti₂ at 2.5 Å, which ranks 0.12 J/m² behind: contact potential −0.56 eV and work of separation 3.20 J/m², with a bare work function of 4.22 eV for Ti₃Al and C–Ti nearest across (its joined cell's furthest atom, of C, moved 1.09 Å)"], "bonding": "shortest distance across 2.06 Å (C–Ti, the film's atom first); contacts within 1.17 times their covalent radii and 0.7 Å of both atoms' shortest: C–Ti 15.1 per nm² at 2.06–2.46 Å, Ta–Ti 7.5 per nm² at 2.64–3.11 Å, Ta–Al 2.5 per nm² at 2.98 Å", "structure": {"cell_A": [[4.624, 5.74, 0.0], [-9.248, 5.74, 0.0], [0.0, 0.0, 40.32]], "symbols": "Ti Ti Al Ti Ti Al Ti Ti Ti Ti Al Ti Ti Al Ti Ti Ti Ti Al Ti Ti Al Ti Ti Ti Ti Al Ti Ti Al Ti Ti Ti Ti Al Ti Ti Al Ti Ti Ti Ti Al Ti Ti Al Ti Ti Ti Ti Al Ti Ti Al Ti Ti Ti Ti Al Ti Ti Al Ti Ti Ti Ti Al Ti Ti Al Ti Ti Ta C Ta C Ta C Ta C Ta C Ta C Ta C Ta C Ta C Ta C Ta C Ta C Ta C Ta C Ta C Ta C Ta C Ta C Ta C Ta C Ta C Ta C Ta C Ta C Ta C Ta C Ta C Ta C Ta C Ta C Ta C Ta C Ta C Ta C Ta C Ta C Ta C Ta C Ta C Ta C Ta C Ta C Ta C Ta C Ta C Ta C Ta C Ta C", "substrate_atoms": 72, "positions_from_the_learned_potential_A": [[-1.16, 7.11, 7.03], [-5.78, 4.38, 7.03], [-3.47, 8.61, 7.69], [-3.47, 5.74, 7.81], [-1.16, 8.61, 9.33], [-5.78, 5.74, 9.42], [-3.47, 7.15, 10.19], [-3.47, 10.07, 10.19], [-5.78, 4.34, 11.88], [-1.16, 7.15, 11.88], [-3.47, 5.74, 12.69], [-3.47, 8.61, 12.73], [-5.78, 5.74, 14.32], [-1.16, 8.61, 14.35], [-3.47, 10.02, 15.16], [-3.47, 7.21, 15.16], [-1.17, 7.25, 16.83], [-5.79, 4.3, 16.9], [-3.47, 8.61, 17.66], [-3.52, 5.73, 17.69], [-1.09, 8.66, 19.39], [-5.78, 5.73, 19.83], [-3.29, 7.18, 20.04], [-3.63, 10.04, 20.04], [-5.78, 7.11, 7.03], [3.46, 4.38, 7.03], [1.15, 2.87, 7.69], [-8.09, 5.74, 7.81], [-5.78, 8.61, 9.33], [3.46, 5.74, 9.42], [-8.09, 7.15, 10.19], [1.15, 4.33, 10.19], [3.47, 4.34, 11.88], [-5.78, 7.15, 11.88], [-8.09, 5.74, 12.69], [1.16, 2.87, 12.73], [3.47, 5.74, 14.32], [-5.78, 8.61, 14.35], [1.16, 4.28, 15.16], [1.16, 1.46, 15.16], [-5.77, 7.18, 16.9], [-5.76, 9.96, 16.83], [1.16, 2.88, 17.59], [-8.03, 5.75, 17.69], [-5.83, 8.55, 19.4], [3.44, 5.66, 19.1], [0.81, 1.61, 19.97], [1.17, 4.4, 19.95], [-1.16, 1.37, 7.03], [-1.16, 4.38, 7.03], [-3.47, 2.87, 7.69], [1.15, 5.74, 7.81], [-1.16, 2.87, 9.33], [-1.16, 5.74, 9.42], [1.15, 7.15, 10.19], [-3.47, 4.33, 10.19], [-1.16, 4.34, 11.88], [-1.16, 1.41, 11.88], [1.16, 5.74, 12.69], [-3.47, 2.87, 12.73], [-1.16, 5.74, 14.32], [-1.16, 2.87, 14.35], [-3.47, 4.28, 15.16], [1.16, 7.21, 15.16], [-1.13, 1.46, 16.85], [-1.18, 4.28, 16.85], [-3.47, 2.85, 17.59], [1.15, 5.74, 17.54], [-1.15, 2.87, 19.38], [-1.12, 5.81, 19.1], [1.15, 7.07, 19.95], [-3.12, 4.12, 19.97], [-5.77, 5.74, 33.07], [-3.75, 5.02, 33.29], [-2.02, 9.32, 30.93], [-5.78, 5.74, 31.01], [-5.78, 5.73, 28.76], [-7.8, 6.45, 28.76], [-2.05, 9.28, 26.55], [-5.78, 5.72, 26.59], [-5.78, 5.73, 24.43], [-2.01, 9.33, 24.32], [-1.9, 9.31, 22.14], [-5.77, 5.74, 22.17], [-6.93, 8.61, 33.07], [-4.91, 7.89, 33.29], [-7.8, 6.45, 30.93], [-6.93, 8.61, 31.01], [-6.93, 8.6, 28.76], [0.29, 3.58, 28.76], [-7.8, 6.48, 26.56], [-6.93, 8.61, 26.54], [2.34, 2.92, 24.4], [-7.81, 6.44, 24.39], [-7.75, 6.38, 22.31], [2.22, 2.87, 21.27], [-4.04, 10.04, 33.07], [-2.02, 9.33, 33.29], [-4.91, 7.89, 30.93], [-4.04, 10.04, 31.01], [-4.04, 10.04, 28.76], [3.18, 5.01, 28.76], [-4.9, 7.89, 26.55], [-4.05, 10.05, 26.54], [-4.07, 9.99, 24.29], [-4.91, 7.89, 24.32], [-5.02, 7.91, 22.14], [-3.96, 10.05, 22.1], [-1.73, 4.3, 33.07], [0.3, 3.58, 33.29], [-2.6, 2.15, 30.93], [-1.73, 4.3, 31.01], [-1.73, 4.3, 28.76], [-3.75, 5.01, 28.76], [-2.61, 2.1, 26.55], [-1.73, 4.29, 26.54], [-1.72, 4.34, 24.34], [-2.6, 2.15, 24.35], [-2.55, 2.28, 22.24], [-1.75, 4.27, 21.97], [1.16, 5.74, 33.07], [3.18, 5.02, 33.29], [0.29, 3.58, 30.93], [1.16, 5.74, 31.01], [1.16, 5.73, 28.76], [-0.86, 6.45, 28.76], [0.31, 3.63, 26.54], [1.16, 5.74, 26.47], [1.16, 5.73, 24.13], [0.3, 3.58, 24.35], [0.25, 3.46, 22.25], [1.16, 5.73, 21.84], [-0.57, 1.43, 33.07], [-7.8, 6.46, 33.29], [3.18, 5.02, 30.93], [-0.58, 1.43, 31.01], [-0.58, 1.43, 28.76], [-2.6, 2.14, 28.76], [3.17, 5.0, 26.53], [-0.58, 1.43, 26.54], [-0.59, 1.39, 24.33], [3.18, 5.02, 24.22], [3.26, 5.15, 21.95], [-0.55, 1.47, 21.97], [-2.88, 7.17, 33.07], [-0.86, 6.46, 33.29], [-3.75, 5.02, 30.93], [-2.89, 7.17, 31.01], [-2.89, 7.17, 28.76], [-4.91, 7.88, 28.76], [-3.73, 5.06, 26.56], [-2.88, 7.17, 26.53], [-2.85, 7.23, 24.29], [-3.75, 5.03, 24.38], [-3.79, 5.11, 22.31], [-2.96, 7.17, 22.1], [-4.62, 2.87, 33.07], [-2.59, 2.15, 33.29], [-0.86, 6.45, 30.93], [0.0, 8.61, 31.01], [0.0, 8.6, 28.76], [-2.02, 9.32, 28.76], [-0.86, 6.45, 26.53], [-4.62, 2.87, 26.54], [-0.02, 8.55, 24.41], [-0.86, 6.45, 24.22], [-0.93, 6.33, 21.95], [-4.53, 2.85, 21.27]], "relaxed_positions_A": [[-1.16, 7.11, 7.03], [-5.78, 4.38, 7.03], [-3.47, 8.61, 7.69], [-3.47, 5.74, 7.81], [-1.16, 8.61, 9.33], [-5.78, 5.74, 9.42], [-3.47, 7.15, 10.19], [-3.47, 10.07, 10.19], [-5.78, 4.34, 11.88], [-1.16, 7.15, 11.88], [-3.47, 5.74, 12.69], [-3.47, 8.61, 12.73], [-5.78, 5.74, 14.32], [-1.16, 8.61, 14.35], [-3.47, 10.02, 15.16], [-3.47, 7.21, 15.16], [-1.18, 7.23, 16.85], [-5.78, 4.26, 16.87], [-3.47, 8.61, 17.7], [-3.54, 5.73, 17.69], [-1.12, 8.66, 19.4], [-5.78, 5.74, 19.71], [-3.29, 7.18, 20.1], [-3.65, 10.05, 20.1], [-5.78, 7.11, 7.03], [3.46, 4.38, 7.03], [1.15, 2.87, 7.69], [-8.09, 5.74, 7.81], [-5.78, 8.61, 9.33], [3.46, 5.74, 9.42], [-8.09, 7.15, 10.19], [1.15, 4.33, 10.19], [3.47, 4.34, 11.88], [-5.78, 7.15, 11.88], [-8.09, 5.74, 12.69], [1.16, 2.87, 12.73], [3.47, 5.74, 14.32], [-5.78, 8.61, 14.35], [1.16, 4.28, 15.16], [1.16, 1.46, 15.16], [-5.78, 7.22, 16.86], [-5.76, 9.99, 16.85], [1.15, 2.9, 17.62], [-8.02, 5.75, 17.69], [-5.82, 8.55, 19.4], [3.45, 5.73, 19.15], [0.91, 1.61, 19.98], [1.24, 4.4, 20.01], [-1.16, 1.37, 7.03], [-1.16, 4.38, 7.03], [-3.47, 2.87, 7.69], [1.15, 5.74, 7.81], [-1.16, 2.87, 9.33], [-1.16, 5.74, 9.42], [1.15, 7.15, 10.19], [-3.47, 4.33, 10.19], [-1.16, 4.34, 11.88], [-1.16, 1.41, 11.88], [1.16, 5.74, 12.69], [-3.47, 2.87, 12.73], [-1.16, 5.74, 14.32], [-1.16, 2.87, 14.35], [-3.47, 4.28, 15.16], [1.16, 7.21, 15.16], [-1.13, 1.46, 16.86], [-1.18, 4.28, 16.86], [-3.46, 2.85, 17.62], [1.16, 5.74, 17.58], [-1.15, 2.88, 19.59], [-1.14, 5.76, 19.16], [1.07, 7.08, 20.01], [-3.23, 4.13, 19.98], [-5.77, 5.75, 33.15], [-3.75, 5.03, 33.38], [-2.02, 9.33, 31.02], [-5.78, 5.75, 31.1], [-5.78, 5.74, 28.85], [-7.8, 6.46, 28.85], [-2.02, 9.38, 26.6], [-5.78, 5.74, 26.66], [-5.78, 5.74, 24.47], [-2.02, 9.32, 24.39], [-1.88, 9.38, 22.21], [-5.78, 5.74, 22.21], [-6.93, 8.62, 33.15], [-4.91, 7.9, 33.38], [-7.8, 6.46, 31.02], [-6.93, 8.62, 31.1], [-6.93, 8.61, 28.85], [0.29, 3.59, 28.85], [-7.79, 6.52, 26.6], [-6.93, 8.62, 26.63], [2.32, 2.93, 24.48], [-7.82, 6.44, 24.45], [-7.74, 6.42, 22.37], [2.25, 2.83, 21.33], [-4.04, 10.05, 33.15], [-2.02, 9.34, 33.38], [-4.91, 7.9, 31.02], [-4.04, 10.05, 31.1], [-4.04, 10.05, 28.85], [3.18, 5.02, 28.85], [-4.92, 7.84, 26.6], [-4.05, 10.05, 26.62], [-4.07, 9.99, 24.36], [-4.91, 7.9, 24.39], [-5.06, 7.84, 22.21], [-3.96, 10.07, 22.14], [-1.73, 4.31, 33.15], [0.29, 3.59, 33.38], [-2.6, 2.16, 31.02], [-1.73, 4.31, 31.1], [-1.73, 4.31, 28.85], [-3.76, 5.02, 28.85], [-2.61, 2.1, 26.58], [-1.73, 4.31, 26.62], [-1.72, 4.34, 24.4], [-2.59, 2.15, 24.41], [-2.58, 2.3, 22.29], [-1.75, 4.26, 21.94], [1.16, 5.75, 33.15], [3.18, 5.03, 33.38], [0.29, 3.59, 31.02], [1.16, 5.75, 31.1], [1.16, 5.74, 28.85], [-0.87, 6.46, 28.85], [0.3, 3.64, 26.58], [1.16, 5.75, 26.6], [1.16, 5.74, 24.28], [0.28, 3.6, 24.41], [0.27, 3.44, 22.29], [1.16, 5.74, 21.91], [-0.57, 1.44, 33.15], [-7.8, 6.46, 33.38], [3.18, 5.03, 31.02], [-0.58, 1.44, 31.1], [-0.58, 1.44, 28.85], [-2.6, 2.15, 28.85], [3.17, 4.98, 26.59], [-0.58, 1.44, 26.62], [-0.59, 1.41, 24.4], [3.19, 5.04, 24.33], [3.26, 5.19, 22.08], [-0.56, 1.49, 21.94], [-2.88, 7.18, 33.15], [-0.86, 6.46, 33.38], [-3.75, 5.03, 31.02], [-2.89, 7.18, 31.1], [-2.89, 7.18, 28.85], [-4.91, 7.89, 28.85], [-3.77, 4.97, 26.6], [-2.89, 7.17, 26.62], [-2.87, 7.23, 24.36], [-3.74, 5.04, 24.45], [-3.82, 5.06, 22.37], [-2.97, 7.15, 22.14], [-4.62, 2.88, 33.15], [-2.6, 2.16, 33.38], [-0.86, 6.46, 31.02], [0.0, 8.62, 31.1], [0.0, 8.61, 28.85], [-2.02, 9.33, 28.85], [-0.85, 6.51, 26.59], [-4.62, 2.87, 26.63], [-0.01, 8.55, 24.47], [-0.87, 6.45, 24.33], [-0.94, 6.3, 22.08], [-4.56, 2.91, 21.33]], "largest_force_eV_per_A": 0.072}, "run_times": ["structure search with the learned potential PET-MAD and D3 (168 atoms): 269 s on 16 vCPUs (AMD EPYC).", "r²SCAN+rVV10 relaxation of a slab in our DFT code, 5 runs (72 to 168 atoms): 62 to 851 s each on 16 vCPUs (AMD EPYC, Intel Xeon).", "r²SCAN+rVV10 single point of a slab in our DFT code, 5 runs (72 to 168 atoms): 57 to 621 s each on 16 vCPUs (AMD EPYC, Intel Xeon)."]}